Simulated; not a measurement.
{"title": "Diffusion of Re through Nb₄N₃, by Nb vacancies", "series": ["Guests in Nb₄N₃, on the Nb site", "Re in conducting nitrides, on a metal's site"], "method": "Plane-wave PAW DFT in our DFT code, in a neutral periodic cell of the ideal crystal, of fixed size, at 0 K, with no zero-point energy or spin–orbit coupling. The learned potential PET-OMat-S 1.0 proposed starting structures, and gives none of the values. r²SCAN relaxed them with quicker settings: a 2×2×2 k-mesh, a smearing of 0.2 eV, coarser grids, larger cores for a host's late metals, and plane waves that fade out around 390 eV. r²SCAN's energies are single points at those structures, on a 6×6×6 mesh (interpolated from a coarser one) with that cutoff at 510 eV and a search for lower electronic and magnetic states, and are extrapolated from a smearing of 0.1 eV to none. PBEsol, RPBE and optB86b-vdW gave single points on the coarse mesh, with spin only where r²SCAN has moments and with those structures stretched to each one's own lattice, and take r²SCAN's correction for the mesh.", "search": "The potential found 26 forms and tried 103 paths between them. r²SCAN then made 20 relaxations, screened the saddles that could matter by single points, and made 10 climbing-image elastic bands, from bent starts. No saddle's vibrations were calculated. The search allows one vacancy, within 5.5 Å of the guest, and at most one host atom on a wrong site, so it leaves out clusters of vacancies. This is diffusion through the perfect lattice, while in a real film grain boundaries are often much faster.", "definitions": "The migration barrier is the highest saddle of the lowest path found on which the guest can travel without end, over the defect's lowest form. The pair has to travel as a whole, so the vacancy must also get round the guest, or leave it and come back. A binding energy is positive where the two attract. The activation energies are the highest saddle over the lone guest on its site, with and without the cost of making the vacancy, and hold at low temperature while few guests are paired. But where a vacancy costs less than the binding energy, most guests on these sites are paired in equilibrium, so the one with equilibrium vacancies counts from the pair, and equals the migration barrier. Clusters aren't allowed for. A guest that prefers another sort of site has to pay that difference too. A removed host atom goes to a reservoir at either of two limits. Each is where the host meets that pure element (body-centred cubic Nb; N₂ gas) or, if that comes first, where the other element's vacancies cost nothing. Each method has its own limits, which are named as in r²SCAN. These are outer bounds, which ignore antisites, the host's other compounds and any that the guest would form. A relaxation volume is by how much the defect would swell the crystal at a fixed shape (which the bulk modulus also assumes), and directions are on the conventional cell's three axes.", "known_errors": "Against measurements, the main method's activation energies with equilibrium vacancies, taken at a pure element's chemical potential or midway between the two and not at these records' narrower limits, were 51% off on average (2.25 eV, and at worst 101% too high, for Mo in MoSi₂) for 10 cases in TiC, ZrC, NbC, NiAl, MoSi₂, TiSi₂, CoSi₂ and TiN, and 9 were too high. That misses our mark for the values. The other functionals erred alike. The cell's size and the search's limits explain a part. The rest, which wasn't tested, is probably that real samples are off stoichiometry, and diffuse by clusters of defects or along boundaries. So diffusion in a real film may be many decades faster. The barrier wasn't checked apart from the other terms. In tests, a final mesh 1.6 times as dense moved 9 barriers by 0.01 eV on average (0.4% of their size, and 0.03 eV at most), and 21 vacancies' formation energies by 0.03 eV on average (1.4% of their size, and 0.13 eV at most). Cells of twice the size moved 14 barriers by 0.09 eV on average (3.0% of their size, and 0.39 eV at most), and 12 vacancies' formation energies by 0.07 eV on average (2.3% of their size, and 0.29 eV at most). VASP in our DFT code's place moved 7 barriers by 0.01 eV on average (0.3% of their size, and 0.02 eV at most), and 4 vacancies' formation energies by 0.01 eV on average (0.3% of their size, and 0.02 eV at most). The search can miss a lower path or form. Of 53 routes that a test searched again, twice as hard and with other potentials, 4 ended with a saddle or a resting form over 0.1 eV lower, and 2 with one that much higher, by up to 23% of the barrier. Binding energies are less sure in proportion. The denser mesh moved 7 of them by 0.03 eV on average (9% of their size, and 0.06 eV at most), and the larger cells moved 10 by 0.04 eV (10%, and 0.14 eV at most).", "host": {"name": "Nb₄N₃", "structure": "Nb₄N₃ type, which is rock salt with ordered vacancies on a quarter of the nitrogen sites", "space_group": "I4/mmm (139)", "r²SCAN lattice constants, Å": [4.396, 4.396, 8.615], "r²SCAN bulk modulus, GPa": 299, "supercell": "112 sites, at least 12.31 Å from their images", "formation energy, eV per atom": {"r²SCAN": -1.13, "PBEsol": -1.17, "RPBE": -0.84, "optB86b-vdW": -1.16}, "r²SCAN mean Bader charges, e": {"Nb": 1.36, "N": -1.82}, "r²SCAN chemical potentials, in eV from the pure elements'": {"Nb-rich (where N vacancies cost nothing)": {"Nb": -0.1, "N": -2.51}, "N-rich (where Nb vacancies cost nothing)": {"Nb": -1.73, "N": -0.34}}}, "values": {"migration barrier, eV": {"r²SCAN": 3.75, "PBEsol": 3.62, "RPBE": 3.49, "optB86b-vdW": 3.58}, "vacancy's formation energy, eV": {"against pure Nb": {"r²SCAN": 1.73, "PBEsol": 2.21, "RPBE": 1.45, "optB86b-vdW": 2.07}, "Nb-rich (where N vacancies cost nothing)": {"r²SCAN": 1.63, "PBEsol": 2.2, "RPBE": 1.37, "optB86b-vdW": 2.05}, "N-rich (where Nb vacancies cost nothing)": {"r²SCAN": 0.0, "PBEsol": 0.16, "RPBE": 0.0, "optB86b-vdW": 0.04}}, "activation energy with equilibrium vacancies, eV": {"Nb-rich (where N vacancies cost nothing)": {"r²SCAN": 5.18, "PBEsol": 5.67, "RPBE": 4.69, "optB86b-vdW": 5.47}, "N-rich (where Nb vacancies cost nothing)": {"r²SCAN": 3.75, "PBEsol": 3.63, "RPBE": 3.49, "optB86b-vdW": 3.58}}, "binding energy of the lowest pair, eV": {"r²SCAN": 0.2, "PBEsol": 0.15, "RPBE": 0.16, "optB86b-vdW": 0.16}, "activation energy at a fixed concentration of vacancies, eV": {"r²SCAN": 3.55, "PBEsol": 3.47, "RPBE": 3.32, "optB86b-vdW": 3.42}, "the path's highest hop that moves the guest": {"in which": "the guest moves 1.68 Å", "its top over the lowest pair, eV": {"r²SCAN": 3.75, "PBEsol": 3.62, "RPBE": 3.49, "optB86b-vdW": 3.58}}, "directions": "That barrier is for travel within the (0 0 1) plane or any equivalent. A vacancy that goes further than 5.5 Å from the guest wasn't tried, and might open more directions at that barrier.", "migration barrier in all three dimensions (an upper bound), eV": {"r²SCAN": 4.75, "PBEsol": 4.89, "RPBE": 4.45, "optB86b-vdW": 4.73}, "agreement": "r²SCAN, PBEsol, RPBE and optB86b-vdW put the migration barrier from 3.49 to 3.75 eV, a spread of 7% of r²SCAN's value."}, "rates": {"about": "Each is log₁₀ of a rate in s⁻¹, as ν exp(−E/kT) with that functional's energy. ν is 5.3 THz, the frequency in a sine-shaped well of the limiting hop's r²SCAN height, length and mass. That leaves out the entropy and the number of equivalent hops, which can add two or more decades, and an error of 0.1 eV is 0.75 decades at 400 °C.", "one pair's passages over the highest saddle": {"100 °C": {"r²SCAN": -37.9, "PBEsol": -36.2, "RPBE": -34.4, "optB86b-vdW": -35.6}, "400 °C": {"r²SCAN": -15.4, "PBEsol": -14.4, "RPBE": -13.4, "optB86b-vdW": -14.1}, "800 °C": {"r²SCAN": -4.9, "PBEsol": -4.3, "RPBE": -3.6, "optB86b-vdW": -4.1}}}, "the lowest form, in r²SCAN": {"form": "The guest is on a site of Nb, 0.17 Å from its centre. Empty site: Nb (3.0 Å from the guest).", "guest's nearest atoms' distances, Å": {"N": [2.03, 2.13, 2.17, 2.18]}, "guest's Bader charge, e": 0.56, "guest's Bader volume, Å³": 16.1, "guest's moment, μB": 0.0, "relaxation volume, Å³": -6.8, "atoms around the guest (x y z from it, Å)": "N 0.08 0.00 -2.03; N -2.11 0.00 0.24; N 2.15 0.00 0.25; N 0.02 0.00 2.18; Nb 0.08 2.16 -1.90; Nb 0.08 -2.16 -1.90; Nb -2.18 0.00 -1.94; Nb 2.19 2.12 0.13; Nb 2.19 -2.12 0.13; Nb -2.17 2.19 0.16; Nb -2.17 -2.19 0.16; Nb 0.02 2.14 2.27; Nb 0.02 -2.14 2.27; Nb -2.17 0.00 2.48; Nb 2.20 0.00 2.46"}, "the highest saddle, in r²SCAN": {"on a hop in which": "the guest moves 1.68 Å", "guest's nearest atoms' distances, Å": {"N": [2.02, 2.21, 2.21], "Nb": [2.55, 2.55]}, "guest's Bader charge, e": 0.5, "guest's Bader volume, Å³": 17.0, "guest's moment, μB": 0.4, "relaxation volume, Å³": -3.1, "atoms around the guest (x y z from it, Å)": "N -1.65 1.17 0.00; N 0.65 1.06 -1.83; N 0.65 1.06 1.83; Nb 0.65 -1.12 -2.20; Nb 0.65 -1.12 2.20; N -1.57 -1.12 2.09; N -1.57 -1.12 -2.09; Nb -1.54 1.05 -2.20; Nb -1.54 1.05 2.20; Nb 2.84 -1.02 0.00; N 2.95 1.12 0.00; Nb 0.56 -3.16 0.00"}, "path": {"about": "Energies here are r²SCAN's with the quicker settings, over form A, which is the lowest with the final ones. These hops can be repeated without end, and each round advances the guest by 3.11 Å along [1 1 0] on average.", "forms": {"A": {"energy, eV": 0.0, "form": "The guest is on a site of Nb, 0.17 Å from its centre. Empty site: Nb (3.0 Å from the guest)."}, "B": {"energy, eV": 0.08, "form": "The guest is on a site of Nb, 0.15 Å from its centre. Empty site: Nb (3.1 Å from the guest)."}, "C": {"energy, eV": 0.72, "form": "The guest is on a site of Nb, 0.16 Å from its centre. Empty site: Nb (3.2 Å from the guest)."}, "D": {"energy, eV": 3.46, "form": "The guest lies off the sites, 1.59 Å from the nearest. Empty sites: Nb (1.6 Å from the guest), Nb (1.6 Å from the guest)."}, "E": {"energy, eV": 0.22, "form": "The guest is on a site of Nb, 0.12 Å from its centre. Empty site: Nb (5.3 Å from the guest)."}, "F": {"energy, eV": 0.56, "form": "The guest is on a site of Nb, 0.15 Å from its centre. Empty site: Nb (4.5 Å from the guest)."}}, "hops": [{"from": "B", "to": "C", "in which": "an atom of Nb moves 2.92 Å", "top, eV": 2.99}, {"from": "C", "to": "D", "in which": "the guest moves 1.68 Å", "top, eV": 3.75}, {"from": "D", "to": "C", "in which": "the guest moves 1.68 Å", "top, eV": 3.75}, {"from": "C", "to": "E", "in which": "an atom of Nb moves 3.03 Å", "top, eV": 3.35}, {"from": "E", "to": "F", "in which": "an atom of Nb moves 2.99 Å", "top, eV": 3.31}, {"from": "F", "to": "E", "in which": "an atom of Nb moves 2.99 Å", "top, eV": 3.31}, {"from": "E", "to": "C", "in which": "an atom of Nb moves 3.03 Å", "top, eV": 3.35}, {"from": "C", "to": "B", "in which": "an atom of Nb moves 2.92 Å", "top, eV": 2.99}]}, "run_times": ["r²SCAN relaxation of the perfect supercell, in our DFT code (112 atoms): 61 s on 16 vCPUs (AMD EPYC).", "r²SCAN single points at the full cutoff, on the fine mesh with a search for lower electronic states, and on the coarse mesh, in our DFT code, 2 runs (111 to 112 atoms): 877 to 1,091 s each on 16 vCPUs (AMD EPYC).", "single points in PBEsol, RPBE, optB86b-vdW, in our DFT code, 2 runs (111 to 112 atoms): 123 to 143 s each on 8 vCPUs (AMD EPYC).", "relaxations of a reference crystal or molecule in each functional, in our DFT code, 8 runs (1 to 7 atoms): 7 to 106 s each on 8 vCPUs (AMD EPYC).", "a search for forms and paths with the learned potential PET-OMat-S 1.0, which only proposes structures (111 atoms): 606 s on 8 vCPUs (Intel Xeon).", "a stretch of the search for the lowest path, which is many r²SCAN relaxations and elastic bands, in our DFT code (111 atoms): 759 s on one H100.", "r²SCAN single points at the full cutoff, on the fine mesh with a search for lower electronic states, and on the coarse mesh, in our DFT code, 5 runs (111 to 112 atoms): 27 to 50 s each on one H100.", "single points in PBEsol, RPBE, optB86b-vdW, in our DFT code, 2 runs (111 to 112 atoms): 12 to 45 s each on one H100.", "a search for single sites' forms with the learned potential PET-OMat-S 1.0, which only proposes structures, 2 runs (111 to 112 atoms): 104 to 933 s each on 4 vCPUs (AMD EPYC).", "r²SCAN relaxations of one site, in our DFT code, 2 runs (111 to 112 atoms): 519 to 590 s each on 8 vCPUs (AMD EPYC, AMD EPYC 9755)."]}